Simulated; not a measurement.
{"property": "segregation of a dopant, solute or vacancy to a planar fault", "host": "Zr", "host_structure": "hcp", "fault": "I2 stacking fault on (0 0 0 1)", "guest": "Al on a site of Zr", "series": ["Guests on sites of Zr at the I2 stacking fault on (0 0 0 1) in hcp Zr"], "definition": "A segregation energy is that of the cell with the guest at a site, less that with it at the reference, 11.6 Å from the fault's middle. A negative one means that the fault binds the guest.", "method": "r²SCAN, with plane waves and PAW, in a fixed periodic cell of 120 sites, in which the faults lie 26 Å apart and the guest 11.2 Å from its images. The learned potential PET-MAD, which knows no charge, relaxed 12 starts, with the guest or its neighbours pushed off each site. r²SCAN relaxed every atom, from each ideal site, keeping each start's symmetry. The plane waves faded out smoothly about a cutoff of 300 eV, with Gaussian smearing of 0.2 eV, and energies are taken to zero width. It was relaxed on 3×3×1 k-points, and its energy is on 6×6×2. The DFT code's search for lower electronic states ran on each final structure, on the coarser mesh, and included magnetic ones. PBEsol and RPBE repeated the main sites as single points on r²SCAN's structures, at 300 and 300 eV. The structures were scaled by 0.986 for PBEsol and 1.007 for RPBE, which brings the pure host to that functional's own volume. There is no spin–orbit coupling, and no vibration or temperature. Neighbours are listed out to 3.89 Å, or to 1.22 times the nearest one's distance if that is more.", "known_errors": "No segregation energy has been checked directly. The changes that they imply in an intrinsic fault's energy missed their check against four measured alloys of Cu and Ag, with 5 to 10% of solute: all fell, as measured, but the median error was 75% (8 mJ/m²), and the three of Cu fell too far. Wider or longer cells, or denser k-meshes, moved the energies of ten substitutional solutes in nonmagnetic elemental metals by 0.005 eV (5%) on average, and at most by 0.02. Larger cells weren't tried in compounds. A search with three times the starts and no symmetry changed one of 13 cases drawn at random, none of them an interstitial, by over 0.01 eV. That was Ni in TiN, by 0.06, which can leave its site in several directions. A metal's expansion is an estimate, corrected by the finer mesh's stress and a guessed stiffness, and can differ by 0.05 Å from its relaxed structure's.", "segregation_energy_on_the_site_nearest_the_fault's_middle_eV": {"r2SCAN": -0.235, "PBEsol": -0.17, "RPBE": -0.193}, "agreement": "The methods agree on the sign. They span 0.065, or 33% of their mean size.", "sites": [{"height_ang": -1.29, "segregation_energy_eV": {"r2SCAN": -0.235, "PBEsol": -0.17, "RPBE": -0.193}, "r2SCAN": {"without_the_guest": {"stacking": "cubic", "neighbours_ang": "6 Zr at 3.195, 6 Zr at 3.245"}, "neighbours_ang": "5 Zr at 3.115, 1 Zr at 3.122, 4 Zr at 3.159, 2 Zr at 3.164", "move_off_the_site_ang": 0.01, "segregation_on_the_coarser_mesh_eV": -0.305}}, {"height_ang": -3.88, "segregation_energy_eV": {"r2SCAN": -0.149, "PBEsol": -0.1, "RPBE": -0.115}, "r2SCAN": {"without_the_guest": {"stacking": "hexagonal", "neighbours_ang": "6 Zr at 3.195, 6 Zr at 3.245"}, "neighbours_ang": "5 Zr at 3.109, 1 Zr at 3.115, 6 Zr at 3.196", "move_off_the_site_ang": 0.01, "segregation_on_the_coarser_mesh_eV": -0.197}}, {"height_ang": -9.04, "segregation_energy_eV": {"r2SCAN": 0.012}, "r2SCAN": {"without_the_guest": {"stacking": "hexagonal", "neighbours_ang": "6 Zr at 3.185, 6 Zr at 3.245"}, "neighbours_ang": "3 Zr at 3.097, 3 Zr at 3.102, 6 Zr at 3.182", "move_off_the_site_ang": 0.01, "segregation_on_the_coarser_mesh_eV": 0.002}}, {"height_ang": -11.62, "role": "the reference", "stands_at_eV": 0.0, "r2SCAN": {"without_the_guest": {"stacking": "hexagonal", "neighbours_ang": "6 Zr at 3.187, 6 Zr at 3.245"}, "neighbours_ang": "6 Zr at 3.103, 6 Zr at 3.181", "move_off_the_site_ang": 0.0}}], "change_in_the_fault's_energy_for_each_percent_of_those_sites_mJ_per_m2": {"about": "It's an estimate for dilute guests spread at random, with no segregation. One part sums the energies on the 4 atomic planes of Zr nearest the fault, and is uncertain by about 0.8, from the reference alone. The other is from the clean fault's energies in the DFT code under biaxial strains of ±2%, as each per cent changes the lattice by −0.128%, taken as alike along all axes.", "r2SCAN": -14.5, "its_parts": {"from_the_sites": -13.5, "from_the_lattice": -1.1}}, "relaxation_volume_at_the_reference_from_the_cell's_pressure_r2SCAN_ang3": -9.1, "clean_fault_r2SCAN": {"energy_mJ_per_m2": 286, "expansion_along_the_normal_ang": 0.04, "volume_for_each_site_ang3": 23.54}, "perfect_crystal_r2SCAN": {"space_group": "P6_3/mmc (194)", "unstrained_cell_to_which_the_indices_refer": {"a_ang": 3.245, "b_ang": 3.245, "c_ang": 5.155, "alpha": 90.0, "beta": 90.0, "gamma": 120.0}, "bulk_modulus_at_fixed_shape_and_sites_GPa": 95}, "structures_r2SCAN": {"about": "The atoms are those nearest the guest, in Å from it, with z along the fault's normal.", "cell_ang": [[9.734, -5.62, 0.0], [0.0, 11.24, 0.0], [-1.622, -0.937, 25.819]], "at_a_height_of_-1.29_ang": ["Al 0.000 0.000 0.000", "Zr 0.007 -1.827 2.522", "Zr -1.579 0.920 2.522", "Zr 1.562 -0.905 -2.539", "Zr -0.002 1.806 -2.539", "Zr -1.568 -0.905 -2.539", "Zr 1.594 0.920 2.522", "Zr 1.580 2.734 -0.015", "Zr 3.158 0.001 -0.015", "Zr -1.579 -2.738 -0.012", "Zr -3.161 0.002 -0.012", "Zr 1.577 -2.742 -0.014", "Zr -1.586 2.737 -0.014", "Zr -3.271 -1.888 2.600", "Zr 3.285 -1.888 2.597", "Zr 0.008 3.789 2.597", "Zr 3.279 1.893 -2.621", "Zr -0.002 -3.785 -2.623", "Zr -3.279 1.891 -2.623", "Zr 0.003 0.001 -5.145", "Zr -1.611 -0.930 5.153", "Zr 1.624 -0.930 5.152", "Zr 0.006 1.871 5.152", "Zr -1.620 -4.659 2.555", "Zr -4.845 0.926 2.555", "Zr 1.638 -4.659 2.557", "Zr -3.216 3.748 2.557", "Zr 4.841 -0.937 -2.589", "Zr 1.609 4.661 -2.589", "Zr 3.230 -3.728 -2.590"], "at_the_reference": ["Al 0.000 0.000 0.000", "Zr 1.567 -0.905 -2.520", "Zr 0.000 1.810 -2.520", "Zr -1.569 -0.906 -2.520", "Zr 1.568 -0.906 2.521", "Zr -0.001 1.811 2.521", "Zr -1.571 -0.907 2.520", "Zr 1.619 2.738 -0.001", "Zr 3.180 0.033 -0.001", "Zr -1.562 -2.772 -0.001", "Zr -3.181 0.033 -0.001", "Zr 1.561 -2.772 -0.001", "Zr -1.620 2.738 -0.001", "Zr 0.000 -3.786 -2.591", "Zr -3.279 1.893 -2.591", "Zr 3.279 1.893 2.594", "Zr 3.279 1.893 -2.592", "Zr -0.001 -3.786 2.593", "Zr -3.280 1.892 2.593", "Zr -0.002 -0.001 5.113", "Zr 0.002 0.001 -5.120", "Zr 4.835 -0.922 -2.564", "Zr 1.619 4.649 -2.564", "Zr 3.215 -3.728 -2.565", "Zr -1.621 4.648 -2.565", "Zr -4.837 -0.923 2.566", "Zr -3.217 -3.727 2.566", "Zr 3.215 -3.728 2.567", "Zr -1.621 4.648 2.567", "Zr -0.001 5.595 -0.002"]}, "run_times": ["r²SCAN relaxation of the perfect crystal, in the DFT code (2 atoms): 15 s on 8 vCPUs (AMD EPYC).", "r²SCAN relaxation of a fault, with single points of it and of the perfect crystal, in the DFT code (10 atoms): 122 s on 16 vCPUs (AMD EPYC).", "a search of a guest's sites and forms on the learned potential PET-MAD (120 atoms): 27 s on 16 vCPUs (AMD EPYC).", "r²SCAN runs of the wide cell without a guest, in the DFT code, 2 runs (120 atoms): 92 to 317 s each on 16 vCPUs (AMD EPYC 9755).", "r²SCAN relaxation and single point of a guest at one site, in the DFT code, 4 runs (120 atoms): 969 to 1,662 s each on 16 vCPUs (AMD EPYC, AMD EPYC 9755, Intel Xeon, Intel Xeon 6975P-C).", "PBEsol search for the perfect crystal's volume, in the DFT code (2 atoms): 27 s on 8 vCPUs (Intel Xeon).", "PBEsol single points on r²SCAN's structures, in the DFT code, 3 runs (120 atoms): 487 to 669 s each on 16 vCPUs (AMD EPYC 9755, Intel Xeon 6975P-C).", "RPBE search for the perfect crystal's volume, in the DFT code (2 atoms): 25 s on 8 vCPUs (Intel Xeon).", "RPBE single points on r²SCAN's structures, in the DFT code, 3 runs (120 atoms): 500 to 597 s each on 16 vCPUs (Intel Xeon 6975P-C)."]}